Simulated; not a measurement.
{"formula": "SrLaAuSe3", "space_group": "Pnma", "property": "orbital make-up of the electronic states", "method": {"name": "r²SCAN+rVV10, with Löwdin's projections of the states", "program": "our DFT code", "known_error": "In our tests on 61 crystals, our DFT code and VASP agreed within 0.05 eV on a centre and 1 point on a share nine times in ten, but another choice of orbitals often changes a share by 10 to 60% of itself, and typically moves a centre by 0.1 eV, or by 0.3 for an early metal's d and 0.7 for a metal's p."}, "notes": ["Our DFT code projects the states on free atoms' orbitals, made orthogonal by Löwdin's method, and our own script averages over energy, so counts and shares are approximate.", "A shell's centre is the mean energy of the middle 80% of its filled states, over all its element's atoms, and its marks are the means around their 10% and 90% points. Its count includes its share of the bonds, so a formally empty shell has one too.", "Energies are from the valence-band top, and states are counted down to −12 eV, or −17 for La 5d and Se 4p. A shell may have gaps between its marks, so its centre is a mean and needn't be a level. Weight in a distant band can pull a mark far out, and the centre too.", "The shares of the highest filled and the lowest empty state are means over any states that are degenerate with them. Those within 0.3 eV can differ, since a flatter band nearby can outweigh that state.", "The rest of the states lies in shells that aren't named, such as most elements' outer s, or in no orbital, as between the atoms. At the lowest empty state it is so large that the named shells are a poor description. Most metals' empty p shells aren't projected on, so their neighbours' counts and shares take in part of that weight.", "The empty d shell of Sr is projected on for the shares, and not for the counts.", "The d shells of Sr and La are wide enough to take in part of the neighbours' states, so their weight in the filled states can be too high.", "The f shell of La is empty in the free atom, so its count is mixed in from other states, and its weight in the filled states depends much on the projection.", "r²SCAN puts the empty f levels of La too low, so their share of the lowest empty states can be too high.", "These states are calculated without spin–orbit coupling, which would split Au 5d and Se 4p.", "The remaining notes are on the crystal's structure and ground state.", "The gap in r²SCAN+rVV10 is typically 20 to 30% too narrow, by our tests."], "values": {"filled_shells": {"La 5d": {"electrons_per_atom": 1.9, "centre_eV": null, "lower_mark_eV": null, "upper_mark_eV": -0.9}, "La 4f": {"electrons_per_atom": 0.2, "centre_eV": -1.27, "lower_mark_eV": -3.6, "upper_mark_eV": -0.3}, "Au 5d": {"electrons_per_atom": 9.6, "centre_eV": -3.7, "lower_mark_eV": -4.6, "upper_mark_eV": -1.2}, "Se 4p": {"electrons_per_atom": 4.9, "centre_eV": -2.33, "lower_mark_eV": -4.6, "upper_mark_eV": -0.7}}, "shares_within_0.3_eV_of_the_valence_band_top_percent": {"Se 4p": 68, "Au 5d": 20, "La 4f": 4, "La 5d": 3, "Sr 4d": 2, "the rest": 3}, "shares_within_0.3_eV_of_the_conduction_band_bottom_percent": {"La 5d": 48, "Sr 4d": 16, "Se 4p": 11, "Au 5d": 3, "La 4f": 3, "the rest": 20}, "shares_of_the_highest_filled_state_percent": {"Se 4p": 72, "Au 5d": 20, "La 4f": 5, "Sr 4d": 2, "the rest": 1}, "shares_of_the_lowest_empty_state_percent": {"Se 4p": 20, "La 5d": 10, "the rest": 70}}, "structure": {"cell": {"a": 11.043, "b": 4.231, "c": 13.797}, "sites": [["Sr", "4c", 0.2259, 0.25, 0.0049], ["La", "4c", 0.4855, 0.25, 0.2426], ["Au", "4c", 0.2596, 0.25, 0.7207], ["Se", "4c", 0.0836, 0.25, 0.5972], ["Se", "4c", 0.2389, 0.25, 0.3404], ["Se", "4c", 0.4509, 0.25, 0.6076]], "relaxed_in": "r²SCAN+rVV10", "starting_structure": "a calculated one from the Open Quantum Materials Database"}, "ground_state": {"method": "r²SCAN+rVV10", "program": "our DFT code", "energy_above_hull_meV_per_atom": 68, "magnetic_order": "none"}, "notes_on_the_results": {"notes": ["Part of La 5d lies far down, among the s bands, which pull its lower mark down to −10.8 eV, and can pull its centre too, which comes out at −3.18 eV, so neither is given as a value."]}, "run_times": {"this_property": ["Our DFT code, r²SCAN+rVV10 single point with density of states, 2 runs (24 atoms, 54 k-points, 260-point k-mesh for the density of states): 75 s to 2.2 min each on 16 vCPUs.", "Of these, the runs added for the analysis of the shells (methods run: r²SCAN+rVV10) used 36 vCPU-minutes.", "Of these, the runs added for the analysis of the band edges (methods run: r²SCAN+rVV10) used 20 vCPU-minutes.", "A calculation may also rest on runs that weren't added for it."]}}